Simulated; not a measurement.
{"formula": "C20H14CdN16S2", "space_group": "P-1", "property": "band gap", "method": {"name": "HSE06, without phonons or spin–orbit coupling, but for the values that name the coupling", "program": "dft", "known_error": "In our tests on 150 semiconductors to which it gave 1 to 4 eV, HSE06 missed the measured gap by 0.3 eV on average, and was up to about 1 eV too narrow in ionic ones."}, "notes": ["HSE06's band edges were sought on its k-mesh, at points where the ground state's bands lie at or near their edges, and where its own levels pointed to a narrower gap. So a place that symmetry doesn't fix is usually taken from those bands, and is only rough.", "Coordinates of k are in the reciprocal axes of the conventional cell."], "structure": {"cell": {"a": 7.486, "b": 8.947, "c": 9.876, "alpha": 70.99, "beta": 89.02, "gamma": 66.62}, "sites": [["Cd", "1a", 0, 0, 0], ["C", "2i", 0.0534, 0.6865, 0.8547], ["C", "2i", 0.1886, 0.5929, 0.4319], ["C", "2i", 0.2499, 0.924, 0.5627], ["C", "2i", 0.2804, 1.0099, 0.4255], ["C", "2i", 0.3179, 0.6143, 0.2319], ["C", "2i", 0.3438, 0.0888, 0.8211], ["C", "2i", 0.3735, 0.7511, 0.6357], ["C", "2i", 0.4208, 0.1637, 0.1454], ["C", "2i", 0.4363, 0.9151, 0.3668], ["C", "2i", 0.4768, 0.3285, 0.4354], ["N", "2i", 0.0412, 0.8066, 0.8849], ["N", "2i", 0.0834, 0.7475, 0.3402], ["N", "2i", 0.1654, 0.7603, 0.2134], ["N", "2i", 0.3155, 0.9762, 0.9318], ["N", "2i", 0.3395, 0.5033, 0.3694], ["N", "2i", 0.4456, 0.2508, 0.5669], ["N", "2i", 0.4653, 0.8145, 0.9534], ["N", "2i", 0.5089, 0.0076, 0.7671], ["H", "2i", 0.1319, 0.9934, 0.6141], ["H", "2i", 0.1655, 0.5414, 0.5426], ["H", "2i", 0.1881, 0.1458, 0.369], ["H", "2i", 0.2538, 0.2257, 0.7764], ["H", "2i", 0.2898, 0.2656, 0.1577], ["H", "2i", 0.3529, 0.6835, 0.7431], ["H", "2i", 0.4126, 0.5891, 0.1508], ["S", "2i", 0.0597, 0.5281, 0.8058]], "relaxed_in": "r²SCAN+rVV10", "starting_structure": "a measured one from the Crystallography Open Database"}, "values": {"band_gap_eV": 3.67, "gap_type": "indirect", "valence_top_at": "zone-boundary point k = (0, 0.5, 0.5)", "conduction_bottom_at": "near k = (−0.2, 0.16, 0.13)", "least_direct_gap_eV": 3.71, "least_direct_gap_at": "near k = (−0.15, 0.25, 0.19)", "band_gap_with_spin_orbit_eV": 3.67}, "ground_state": {"method": "r²SCAN+rVV10", "program": "dft", "energy_above_hull_meV_per_atom": 261, "band_gap_eV": 2.84, "magnetic_order": "none"}, "notes_on_the_results": {"notes": ["Spin–orbit coupling doesn't change the gap in r²SCAN on this structure, and so is taken not to change HSE06's.", "The remaining notes are on the crystal's structure and ground state.", "Its volume ends 5% smaller than in the measured structure from which it began. The calculation leaves out thermal and zero-point expansion."]}, "run_times": {"this_property": ["HSE06 single point with band energies (53 atoms, 18 k-points, bands at 8 k-points): 38 s on 32 vCPUs (AMD EPYC).", "r²SCAN single point, 2 runs (53 atoms): 8 s (18 k-points) and 19 s (72 k-points) on 16 vCPUs (AMD EPYC).", "r²SCAN single point with band energies, 2 runs (53 atoms, 18 k-points): 17 s (bands at 46 k-points) and 29 s (bands at 108 k-points) on 16 vCPUs (AMD EPYC).", "r²SCAN+SOC single point with band energies (53 atoms, 18 k-points, with a search for the band edges over many further k-points): 37 s on 16 vCPUs (AMD EPYC).", "Together these used 50 vCPU-minutes.", "Of these, the runs added for a study of the band edges with spin–orbit coupling (methods run: r²SCAN, r²SCAN+SOC) used 29 vCPU-minutes.", "A calculation may also rest on runs that weren't added for it."]}}